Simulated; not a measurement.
{"series": "Permittivity and gap: perovskite SrTiO₃ with 1 Ca for Sr in 8 formula units, made neutral, with its cations in a quasi-random order, stress-free", "what_changes": "what makes it neutral", "about": "These values are gathered from the members' own records, and the series may have further members that aren't given here. A pair of members is compared in the methods that have both. The methods disagree on it if two put it in opposite orders, each by more than any stated margin, and it's otherwise too close to tell if one is within that margin. Signs are counted likewise. A percentage is null where the mean size is within the margin. Agreement between methods doesn't show that they're right.", "quantities": [{"quantity": "1000 over the mean static permittivity", "methods_and_checks": ["DFT in VASP at 0 K, in small ordered cells, from structures that the learned potential PET-MAD proposed. Each functional has its own relaxations. A ferroelectric cell's permittivity is that of one frozen domain. So a dopant or strain that makes it more polar can lower it here, and yet raise it at room temperature, by bringing the Curie point nearer. No such permittivity has a check against measurements. Of the checks against measurements that bear on such cells, r²SCAN+rVV10 passed 2 and missed 3, as the members' records say. It missed the check of changes with doping and alloying. A doped cell is one arrangement in one shape of cell, either of which can decide the sign of a change. Undoped SrTiO₃ is slightly ferroelectric here in r²SCAN+rVV10 and PBEsol, but not in the LDA, so a change that undoes this can raise its permittivity. The real crystal isn't polar even when cold, because of its ions' quantum motion, which is left out here."], "members": [{"member": "1 Hf for Ti", "note": "By formal charges, its ions' shifts give a polarisation in µC/cm² of 14.6 in r²SCAN+rVV10, 17.3 in PBEsol and 11.5 in the LDA. Its own record lists a doubt.", "r²SCAN+rVV10": 8.1, "PBEsol": 9.3, "LDA": 2.9}, {"member": "1 Zr for Ti", "note": "By formal charges, its ions' shifts give a polarisation in µC/cm² of 16.1 in r²SCAN+rVV10, 18.5 in PBEsol and 13.4 in the LDA. Its own record lists a doubt.", "r²SCAN+rVV10": 9.2, "PBEsol": 10.1, "LDA": 5.8}], "agreement": {"margin": 0.3, "all methods": {"on_each_member's_sign": {"agree": 2, "disagree": 0}, "on_each_pair's_order": {"agree": 1, "disagree": 0}}, "PBEsol against r²SCAN+rVV10": {"on_each_member's_sign": {"agree": 2, "disagree": 0}, "on_each_pair's_order": {"agree": 1, "disagree": 0}, "mean_difference": 1.05, "mean_absolute_difference_as_percent_of_the_mean_size": 12.1, "mean_absolute_difference_in_changes_between_members_as_percent_of_their_mean_size": 27.3}, "LDA against r²SCAN+rVV10": {"on_each_member's_sign": {"agree": 2, "disagree": 0}, "on_each_pair's_order": {"agree": 1, "disagree": 0}, "mean_difference": -4.3, "mean_absolute_difference_as_percent_of_the_mean_size": 49.7, "mean_absolute_difference_in_changes_between_members_as_percent_of_their_mean_size": 163.6}}}, {"quantity": "the permittivity between fields of ±1 MV/cm along the most polarisable axis", "methods_and_checks": ["DFT in VASP at 0 K, in small ordered cells, from structures that the learned potential PET-MAD proposed. Each functional has its own relaxations. Of the checks against measurements that bear on such cells, r²SCAN+rVV10 passed none and missed 1, as the members' records say. A doped cell is one arrangement in one shape of cell, either of which can decide the sign of a change."], "members": [{"member": "1 Hf for Ti", "note": "The field switches it in every functional. Its own record lists a doubt.", "r²SCAN+rVV10": 192.0, "PBEsol": 203.0, "LDA": 181.0}, {"member": "1 Zr for Ti", "note": "The field switches it in every functional. Its own record lists a doubt.", "r²SCAN+rVV10": 196.0, "PBEsol": 206.0, "LDA": 183.0}], "agreement": {"margin": 5.5, "all methods": {"on_each_member's_sign": {"agree": 2, "disagree": 0}, "on_each_pair's_order": {"agree": 0, "disagree": 0, "too_close_to_tell": 1}}, "PBEsol against r²SCAN+rVV10": {"on_each_member's_sign": {"agree": 2, "disagree": 0}, "on_each_pair's_order": {"agree": 0, "disagree": 0, "too_close_to_tell": 1}, "mean_difference": 10.5, "mean_absolute_difference_as_percent_of_the_mean_size": 5.4, "mean_absolute_difference_in_changes_between_members_as_percent_of_their_mean_size": null}, "LDA against r²SCAN+rVV10": {"on_each_member's_sign": {"agree": 2, "disagree": 0}, "on_each_pair's_order": {"agree": 0, "disagree": 0, "too_close_to_tell": 1}, "mean_difference": -12.0, "mean_absolute_difference_as_percent_of_the_mean_size": 6.2, "mean_absolute_difference_in_changes_between_members_as_percent_of_their_mean_size": null}}}, {"quantity": "the gap, in eV", "methods_and_checks": ["DFT in VASP at 0 K, in small ordered cells, from structures that the learned potential PET-MAD proposed. Each functional has its own relaxations, but for the hybrids and any G₀W₀, which are on the r²SCAN+rVV10 structures. Of the checks against measurements that bear on such cells, HSE06 passed 1 and missed none, as the members' records say. A doped cell is one arrangement in one shape of cell, either of which can decide the sign of a change."], "members": [{"member": "1 Hf for Ti", "note": "Its own record lists a doubt.", "r²SCAN+rVV10": 2.6, "PBEsol": 2.26, "LDA": 2.14, "HSE06": 3.73, "dielectric-dependent hybrid": 3.76}, {"member": "1 Zr for Ti", "note": "Its own record lists a doubt.", "r²SCAN+rVV10": 2.62, "PBEsol": 2.27, "LDA": 2.16, "HSE06": 3.76, "dielectric-dependent hybrid": 3.79}], "agreement": {"margin": 0.02, "all methods": {"on_each_member's_sign": {"agree": 2, "disagree": 0}, "on_each_pair's_order": {"agree": 0, "disagree": 0, "too_close_to_tell": 1}}, "PBEsol against r²SCAN+rVV10": {"on_each_member's_sign": {"agree": 2, "disagree": 0}, "on_each_pair's_order": {"agree": 0, "disagree": 0, "too_close_to_tell": 1}, "mean_difference": -0.345, "mean_absolute_difference_as_percent_of_the_mean_size": 13.2, "mean_absolute_difference_in_changes_between_members_as_percent_of_their_mean_size": 50.0}, "LDA against r²SCAN+rVV10": {"on_each_member's_sign": {"agree": 2, "disagree": 0}, "on_each_pair's_order": {"agree": 0, "disagree": 0, "too_close_to_tell": 1}, "mean_difference": -0.46, "mean_absolute_difference_as_percent_of_the_mean_size": 17.6, "mean_absolute_difference_in_changes_between_members_as_percent_of_their_mean_size": 0.0}, "HSE06 against r²SCAN+rVV10": {"on_each_member's_sign": {"agree": 2, "disagree": 0}, "on_each_pair's_order": {"agree": 0, "disagree": 0, "too_close_to_tell": 1}, "mean_difference": 1.13, "mean_absolute_difference_as_percent_of_the_mean_size": 43.5, "mean_absolute_difference_in_changes_between_members_as_percent_of_their_mean_size": 50.0}, "dielectric-dependent hybrid against r²SCAN+rVV10": {"on_each_member's_sign": {"agree": 2, "disagree": 0}, "on_each_pair's_order": {"agree": 0, "disagree": 0, "too_close_to_tell": 1}, "mean_difference": 1.16, "mean_absolute_difference_as_percent_of_the_mean_size": 44.6, "mean_absolute_difference_in_changes_between_members_as_percent_of_their_mean_size": 50.0}}}]}